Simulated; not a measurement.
{"formula": "LaCeZn2As2O2", "space_group": "P4mm", "property": "orbital make-up of the electronic states", "method": {"name": "r²SCAN, with Löwdin's projections of the states", "program": "our DFT code", "known_error": "In our tests on 61 crystals, our DFT code and VASP agreed within 0.05 eV on a centre and 1 point on a share nine times in ten, but another choice of orbitals often changes a share by 10 to 60% of itself, and typically moves a centre by 0.1 eV, or by 0.3 for an early metal's d and 0.7 for a metal's p."}, "notes": ["Our DFT code projects the states on free atoms' orbitals, made orthogonal by Löwdin's method, and our own script averages over energy, so counts and shares are approximate.", "A shell's centre is the mean energy of the middle 80% of its filled states, over all its element's atoms, and its marks are the means around their 10% and 90% points. Its count includes its share of the bonds, so a formally empty shell has one too.", "What a shell has below the lowest energy that is counted, as in the 2s bands of N, O and F, is left out, so its count can be short.", "In our tests against measurement (in arXiv:1505.05245 and arXiv:2007.11150), r²SCAN put the d states of Zn and Cd 1.6 to 3.2 eV too high.", "Energies are from the Fermi level, and states are counted down to −12 eV, or −17 for Zn 3d and As 4s. A shell may have gaps between its marks, so its centre is a mean and needn't be a level. Weight in a distant band can pull a mark far out, and the centre too.", "Densities of states are of both spins, and are converged to about 5%, except beside narrow peaks and in dips. Those at the Fermi level are averaged over about 0.1 eV, so beside a steep edge they take in its tail.", "The rest of the states lies in shells that aren't named, such as most elements' outer s, or in no orbital, as between the atoms. Most metals' empty p shells aren't projected on, so their neighbours' counts and shares take in part of that weight.", "The d shells of La and Ce are wide enough to take in part of the neighbours' states, so their weight in the filled states and at the Fermi level can be too high.", "The f shell of La is empty in the free atom, so its count is mixed in from other states, and its weight in the filled states and at the Fermi level depends much on the projection.", "These states are calculated without spin–orbit coupling, which would split Ce 4f.", "The remaining notes are on the crystal's structure and ground state.", "r²SCAN leaves the 4f electron of trivalent Ce at the Fermi level, which can make an insulator a metal. A partly filled 4f shell has several states in r²SCAN, and a calculation can end in one that is up to 0.1 eV per atom above the lowest.", "r²SCAN can give a metal moments that are too large, or that the real one lacks, and can choose the wrong order."], "caution": "Some of these results are doubtful; see the notes after them.", "structure": {"cell": {"a": 4.071, "c": 9.07}, "sites": [["La", "1a", 0, 0, 0], ["Ce", "1b", 0.5, 0.5, 0.267], ["Zn", "2c", 0.5, 0, 0.6329], ["As", "1a", 0, 0, 0.4631], ["As", "1b", 0.5, 0.5, 0.8036], ["O", "2c", 0.5, 0, 0.1365]], "relaxed_in": "r²SCAN", "starting_structure": "a calculated one from the Open Quantum Materials Database"}, "values": {"filled_shells": {"La 5d": {"electrons_per_atom": 1.3, "centre_eV": -4.93, "lower_mark_eV": -6.8, "upper_mark_eV": -2.7}, "La 4f": {"electrons_per_atom": 0.2, "centre_eV": -3.96, "lower_mark_eV": -5.3, "upper_mark_eV": -1.9}, "Ce 5d": {"electrons_per_atom": 1.3, "centre_eV": -4.94, "lower_mark_eV": -6.7, "upper_mark_eV": -2.7}, "Ce 4f": {"electrons_per_atom": 1.2, "centre_eV": -0.59, "lower_mark_eV": -4.2, "upper_mark_eV": -0.1}, "Zn 3d": {"electrons_per_atom": 10.0, "centre_eV": -8.28, "lower_mark_eV": -8.6, "upper_mark_eV": -8.0}, "As 4s": {"electrons_per_atom": 1.7, "centre_eV": -11.62, "lower_mark_eV": -12.7, "upper_mark_eV": -6.6}, "As 4p": {"electrons_per_atom": 4.4, "centre_eV": -3.44, "lower_mark_eV": -6.3, "upper_mark_eV": -1.7}, "O 2p": {"electrons_per_atom": 4.7, "centre_eV": -4.76, "lower_mark_eV": -5.5, "upper_mark_eV": -3.7}}, "states_at_the_fermi_level_per_eV_per_atom": 0.039, "mean_states_per_eV_per_atom_in_ranges_from_the_fermi_level": {"−1.5 to 0 eV": 0.14, "−0.3 to 0 eV": 0.42, "0 to 0.3 eV": 0.015, "0 to 1.5 eV": 0.55}, "shares_at_the_fermi_level_percent": {"Ce 4f": 91, "As 4p": 2, "Ce 5d": 2, "O 2p": 1, "La 5d": 1, "the rest": 3}, "states_at_the_fermi_level_per_eV_per_atom_of_its_element": {"La 5d": 0.002, "La 4f": 0.001, "Ce 5d": 0.005, "Ce 4f": 0.29, "Zn 3d": 0.0, "As 4s": 0.0, "As 4p": 0.003, "O 2p": 0.002}}, "ground_state": {"method": "r²SCAN", "program": "our DFT code", "energy_above_hull_meV_per_atom": 0, "magnetic_order": "ferromagnetic", "kind_of_order_is_decided_in_this_method": false}, "notes_on_the_results": {"notes": ["Averaged over about 0.1 eV, the curve that gives the ranges' means has 0.122 at its own Fermi level, so the figures at the Fermi level depend much on how the states are smeared and sampled.", "Within 1.5 eV of the Fermi level the density of states, per eV and atom and averaged over about 0.1 eV, is highest (1.97) at the upper end of that range. Unaveraged, it is under 0.002, as in a gap or a very light band, from about −0.92 to −0.22 eV.", "The remaining notes are on the crystal's structure and ground state.", "The magnetic order is undecided, since the lowest states are too close to rank with confidence.", "In its magnetic order, a distortion shifts atoms by up to 0.03 Å, which is averaged out in the structure that is given.", "The ground state's bands, in r²SCAN, touch or overlap only slightly, and that functional can close a real gap.", "The search for the ground state has two passes, and its times and messages cover both. That descent is used where it ends clearly lower. The competing phases had no such descent, so a magnetic one may have a lower state too, which would raise the crystal against it.", "The filling of the orbitals can lower the symmetry, and so split sites and k-points that would be equivalent. The space group, polarity and names of k-points here are those of the structure with any slight distortion averaged out. To within 0.01 Å, the relaxed atoms themselves have the space group Pm."]}, "run_times": {"this_property": ["Our DFT code, r²SCAN single point with density of states (8 atoms, 324 k-points, 2,048-point k-mesh for the density of states, spin-polarised): 12 min on 4 vCPUs (Intel Xeon)."]}}